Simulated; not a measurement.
{"formula": "YSc3O6", "space_group": "Ia-3", "property": "point defect", "of": {"defect": "O vacancy"}, "method": {"name": "HSE06 supercell at one k-point, with the atoms relaxed from where r²SCAN left them after a search in PBEsol, and corrected for its size, with r²SCAN's changes of energy in a larger supercell of 160 atoms", "program": "VASP 6.6.1, with our DFT code for the band gap and the permittivities, and pydefect 0.10.1 for the correction", "known_error": "Seven anion vacancies' levels were 0.5 eV from measured ones on average; those tests had no larger supercell and no relaxation in the hybrid."}, "notes": ["Charges from +2 to 0 were calculated, in a supercell of 80 atoms whose images lie 10.0 Å apart. There, at one mean-value k-point, away from Γ, VASP relaxed six defect structures with PBEsol, and then, with r²SCAN, the best at each charge that the defect held. A relaxation stops, often at its first step in the second functional, once it is predicted to gain under 4 meV more in the first or 8 meV in the second, and that gain is counted. One that runs out of steps may have up to 50 meV left. The size correction (after Kumagai and Oba) uses a static permittivity of 17.1.", "The remaining notes are on the crystal's structure and ground state.", "The gap in r²SCAN is typically 20 to 30% too narrow, by our tests."], "caution": "Some of these results are doubtful; see the notes after them.", "values": {"host_band_gap_eV": 5.43, "stable_charges": [2, 1, 0], "further_charges_may_be_stable": true, "transition_levels": [{"charges": "+2/+1", "above_valence_band_eV": 3.35, "below_conduction_band_eV": 2.08}, {"charges": "+1/0", "above_valence_band_eV": 4.13, "below_conduction_band_eV": 1.3}], "capture_of_a_carrier": {"charge_before": 1, "captures": "hole", "zero_phonon_line_eV": 3.35, "relaxation_energy_eV": 1.15, "mean_phonon_energy_meV": 55, "huang_rhys_factor": 20.9, "classical_barrier_to_nonradiative_capture_eV": 1.05, "emission_peak_if_radiative_eV": 2.2, "emission_width_at_300_K_eV": 0.67}}, "structure": {"cell": {"a": 10.032}, "sites": [["Y", "8a", 0, 0, 0], ["Sc", "24d", 0.2804, 0, 0.25], ["O", "48e", 0.1022, 0.1484, 0.6318]], "relaxed_in": "r²SCAN", "starting_structure": "an ordered model of a disordered alloy, made by putting other elements into a structure from the Materials Project or the Crystallography Open Database and relaxing it with the learned potential PET-OMat"}, "ground_state": {"method": "r²SCAN", "program": "our DFT code", "energy_above_hull_meV_per_atom": 33, "magnetic_order": "none"}, "notes_on_the_results": {"notes": ["VASP then relaxed the perfect cell and three of the defect's structures in HSE06, on the same lattice. The perfect cell's atoms moved by up to 0.01 Å, which gained 0.01 eV, and the defect's structures were given the same moves beforehand. The valence-band top is the perfect cell's highest level, moved by r²SCAN's step from its k-point to the true top. The gap of 5.43 eV is HSE06's by our DFT code on r²SCAN's structure, plus the 0.02 eV by which relaxing widened it at the cell's k-point.", "With r²SCAN, VASP also relaxed the states that are stable or nearly so in a larger supercell, of 160 atoms whose images lie 14.2 Å apart, and corrected them likewise. That changed their energies by +0.02 eV at +2, −0.01 eV at +1 and 0.00 eV at 0. HSE06 wasn't run in that cell, and its energies at those charges are given the same changes.", "As the Fermi level rises through the gap, the defect's charge goes from +2 to +1, then 0. (+2/+1) lies 3.35 eV above the valence-band top and 2.08 eV below the conduction-band bottom. (+1/0) lies 4.13 eV above the valence-band top and 1.30 eV below the conduction-band bottom. No negative state was found to be stable in the gap.", "Counting from the valence-band top, the study from r²SCAN's energies, in HSE06's gap of 5.41 eV on r²SCAN's structure, has (+2/+1) at 3.22 eV; (+1/0) at 4.05 eV.", "At a charge of +2, its 3 nearest Sc (at first 2.08 to 2.23 Å away) move about 0.25 Å outwards, and its nearest Y (at first 2.24 Å away) moves about 0.15 Å outwards. At a charge of +1, with one unpaired electron and 76% of the atoms' spin on one Y and three Sc, its 3 nearest Sc (at first 2.08 to 2.23 Å away) move about 0.15 Å outwards, and its nearest Y (at first 2.24 Å away) moves about 0.05 Å outwards. At a charge of 0, its 3 nearest Sc (at first 2.08 to 2.23 Å away) move about 0.05 Å outwards, and its nearest Y (at first 2.24 Å away) moves by under 0.05 Å on average.", "The defect's own relaxation in HSE06 gained 0.02 eV at +2, 0.02 eV at +1 and 0.00 eV at 0.", "At a charge of +1 the defect can capture a hole from the valence-band top, which frees 3.35 eV. The atoms then move, by 2.2 amu^½ Å in mass-weighted distance, and give 1.15 eV to phonons, so the emission peaks at 2.20 eV. Of that relaxation, 0.35 eV is the correction for the cell's size, mostly for the ions' polarisation beyond it. The motion and its forces are only those within the cell. By the forces that set off that motion, the phonons' mean energy is 55 meV, and so the Huang–Rhys factor is 21. That makes the band 0.59 eV wide at half its height in the cold, and 0.67 eV at 300 K. The two states' parabolas cross 1.0 eV up, which is the classical barrier to capture without light. Any error in HSE06's gap passes into these energies. Stiff modes rule the phonons' mean energy, so the Huang–Rhys factor is a lower bound. In our one test, HSE06 put the emission of C in GaN 0.6 eV too low.", "No run was made at a negative charge, since the search stops where PBEsol shows no level of the defect's own for more electrons, so such a state isn't ruled out.", "HSE06 often makes so wide a gap too narrow, by a few tenths of an eV or, in the widest, by over 2 eV, so levels may lie further from one edge or both than is given, and one just inside the true gap may be missed."]}, "run_times": {"this_property": ["Our DFT code, r²SCAN single point (40 atoms, 3×3×3 k-mesh): 6 s on 16 vCPUs (AMD EPYC).", "Our DFT code, HSE06 single point with band energies (40 atoms, 3×3×3 k-mesh, bands at 4 k-points): 2.9 min on 16 vCPUs (AMD EPYC).", "Our DFT code, r²SCAN single point with band energies (40 atoms, 32 k-points, bands at 4 k-points): 40 s on 4 vCPUs (Intel Xeon Platinum 8259CL).", "Our DFT code, r²SCAN DFPT Γ-point phonons, permittivity and Born charges with their ground state (40 atoms, 3×3×3 k-mesh, further k-points of its own for the field's response): 1.7 min on 16 vCPUs (AMD EPYC).", "pydefect, finite-size charge corrections, 12 runs: 2 to 3 s each on 4 vCPUs, summing to 29 s.", "Its runs, timed or not, include those on the perfect crystal, and the semilocal search for the defect's structures."]}}